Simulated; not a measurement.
{"formula": "MgZn10In", "space_group": "Pmmm", "property": "orbital make-up of the electronic states", "method": {"name": "r²SCAN, with Löwdin's projections of the states", "program": "our DFT code", "known_error": "In our tests on 61 crystals, our DFT code and VASP agreed within 0.05 eV on a centre and 1 point on a share nine times in ten, but another choice of orbitals often changes a share by 10 to 60% of itself, and typically moves a centre by 0.1 eV, or by 0.3 for an early metal's d and 0.7 for a metal's p."}, "notes": ["Our DFT code projects the states on free atoms' orbitals, made orthogonal by Löwdin's method, and our own script averages over energy, so counts and shares are approximate.", "A shell's centre is the mean energy of the middle 80% of its filled states, over all its element's atoms, and its marks are the means around their 10% and 90% points. Its count includes its share of the bonds, so a formally empty shell has one too.", "In our tests against measurement (in arXiv:1505.05245 and arXiv:2007.11150), r²SCAN put the d states of Zn and Cd 1.6 to 3.2 eV too high.", "Energies are from the Fermi level, and states are counted down to −17 eV. A shell may have gaps between its marks, so its centre is a mean and needn't be a level. Weight in a distant band can pull a mark far out, and the centre too.", "Densities of states are of both spins, and are converged to about 5%, except beside narrow peaks and in dips. Those at the Fermi level are averaged over about 0.1 eV, so beside a steep edge they take in its tail.", "These states are calculated without spin–orbit coupling, which would split In 5p."], "caution": "Some of these results are doubtful; see the notes after them.", "values": {"filled_shells": {"Zn 3d": {"electrons_per_atom": 10.0, "centre_eV": -8.08, "lower_mark_eV": -8.7, "upper_mark_eV": -7.5}, "In 5s": {"electrons_per_atom": 1.8, "centre_eV": -5.15, "lower_mark_eV": -8.8, "upper_mark_eV": -1.1}, "In 5p": {"electrons_per_atom": 2.9, "centre_eV": -3.63, "lower_mark_eV": -8.3, "upper_mark_eV": -0.9}}, "states_at_the_fermi_level_per_eV_per_atom": 0.3, "mean_states_per_eV_per_atom_in_ranges_from_the_fermi_level": {"−1.5 to 0 eV": 0.26, "−0.3 to 0 eV": 0.29, "0 to 0.3 eV": 0.31, "0 to 1.5 eV": 0.29}, "shares_at_the_fermi_level_percent": {"In 5p": 9, "In 5s": 4, "Zn 3d": 2, "the rest": 85}, "states_at_the_fermi_level_per_eV_per_atom_of_its_element": {"Zn 3d": 0.008, "In 5s": 0.15, "In 5p": 0.31}}, "structure": {"cell": {"a": 4.229, "b": 5.184, "c": 9.007}, "sites": [["Mg", "1a", 0, 0, 0], ["Zn", "1d", 0.5, 0, 0.5], ["Zn", "1f", 0.5, 0.5, 0], ["Zn", "2q", 0, 0, 0.3303], ["Zn", "2r", 0, 0.5, 0.1651], ["Zn", "4v", 0.5, 0.2437, 0.2406], ["In", "1g", 0, 0.5, 0.5]], "relaxed_in": "r²SCAN", "starting_structure": "a calculated one from the Alexandria database"}, "ground_state": {"method": "r²SCAN", "program": "our DFT code", "energy_above_hull_meV_per_atom": 80, "magnetic_order": "none"}, "notes_on_the_results": {"notes": ["Within 1.5 eV of the Fermi level the density of states, per eV and atom and averaged over about 0.1 eV, is highest (0.33) at the upper end of that range. Within 1.5 eV of the Fermi level it is lowest (0.21) at −1.25 eV.", "The rest of the states lies in shells that aren't named, such as most elements' outer s, or in no orbital, as between the atoms. At the Fermi level it is so large that the named shells are a poor description. Most metals' empty p shells aren't projected on, so their neighbours' counts and shares take in part of that weight."]}, "run_times": {"this_property": ["Our DFT code, r²SCAN single point with density of states (12 atoms, 252 k-points, 1,664-point k-mesh for the density of states): 24 s on 16 vCPUs (AMD EPYC)."]}}